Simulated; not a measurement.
{"formula": "Ir2NiGe", "space_group": "Fmmm", "property": "Mössbauer parameters", "of": {"nucleus": "193Ir"}, "method": {"name": "r²SCAN", "program": "dft", "known_error": "These runs use's own PAW data, which differ from the ground state's."}, "notes": ["Spin–orbit coupling is left out, which can move the gradients at and beside Ir. In our tests it moved some heavy elements' by next to nothing, and Bi's in Bi₂Se₃ by over half."], "structure": {"cell": {"a": 6.98, "b": 7.715, "c": 7.851}, "sites": [["Ir", "8f", 0.25, 0.25, 0.25], ["Ir", "8g", 0.1965, 0, 0], ["Ni", "8h", 0, 0.2919, 0], ["Ge", "8i", 0, 0, 0.269]], "relaxed_in": "r²SCAN", "starting_structure": "a calculated one from the Alexandria database"}, "values": {"sites": {"Ir1": {"isomer_shift_mm_per_s": -0.45, "quadrupole_splitting_mm_per_s": -3.0, "Vzz_1e21_V_per_m2": -17.8, "asymmetry": 0.77, "Vzz_axis": "along c"}, "Ir2": {"isomer_shift_mm_per_s": -0.54, "quadrupole_splitting_mm_per_s": 1.7, "Vzz_1e21_V_per_m2": 11.0, "asymmetry": 0.18, "Vzz_axis": "along a (towards a neighbouring Ir)"}}, "mean_isomer_shift_mm_per_s": -0.5}, "ground_state": {"method": "r²SCAN", "program": "dft", "energy_above_hull_meV_per_atom": 87, "magnetic_order": "none"}, "notes_on_the_results": {"notes": ["The parameters are for atoms at rest. Velocities are for the γ ray of 73 keV. The splitting has the sign of eQVzz, for the ground level's tabulated quadrupole moment Q of +751 mb (Stone, IAEA, INDC(NDS)-0833, 2021). A site's number counts its element's sites in the structure's order.", "By Löwdin's projections in the DFT code, Ir1's d orbitals hold 8.06 electrons, and dxy + dx²−y² − (dxz + dyz)/2 − dz² is 0.00, with z along the axis of Vzz; Ir2's d orbitals hold 8.02 electrons, and dxy + dx²−y² − (dxz + dyz)/2 − dz² is +0.05, with z along the axis of Vzz. These counts move charge from anions to cations, so they compare only between sites with like neighbours, and to about 0.03 electron. A positive imbalance makes Vzz more positive, but uneven p orbitals, which aren't counted, often outweigh it.", "The isomer shift is against Ir metal, from the density at the nucleus by a straight line that is fitted to the measured shifts of 7 sites. So few sites make the known error itself unsure, and five of them are complex ions, which we calculated in salts of our own choice.", "The remaining notes are on the crystal's structure and ground state.", "Spin–orbit coupling takes the ground state's density of states at the Fermi level from 0.66 to 0.51 per eV per atom."]}, "run_times": {"this_property": ["r²SCAN single point with electric field gradients (8 atoms, 16×16×16 k-mesh): 84 s on 4 vCPUs (Intel Xeon).", "r²SCAN single point with electric field gradients on a coarser k-mesh as a check (8 atoms, 12×12×12 k-mesh): 51 s on 4 vCPUs (Intel Xeon).", "r²SCAN single point (8 atoms, 784 k-points): 43 s on 4 vCPUs (Intel Xeon).", "Together these used 12 vCPU-minutes."]}}